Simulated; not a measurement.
{"formula": "Fe5Te4", "space_group": "C2/m", "property": "electric field gradients and quadrupole couplings", "method": {"name": "r²SCAN", "program": "dft", "known_error": "In our tests on 74 crystals, none a known magnet or with a U, 83 quadrupole couplings lay typically 10% from the measured ones, but small ones can be far off, and in four salts with nearly degenerate d orbitals Fe's Mössbauer splittings were mostly 1.6 to 3 times too large."}, "notes": ["The gradients are for atoms at rest. Vzz is the tensor's principal value of largest size. A site's number counts its element's sites in the structure's order.", "Spin–orbit coupling is left out, which can move the gradients at and beside Te. In our tests it moved some heavy elements' by next to nothing, and Bi's in Bi₂Se₃ by over half.", "The gradients are those of the magnetic state, whose order, uneven filling of the orbitals or slight distortion can give a site a gradient or an asymmetry that the structure's symmetry forbids. Where it makes a site's atoms differ, the largest is given.", "The remaining notes are on the crystal's structure and ground state.", "r²SCAN can give a metal moments that are too large, or that the real one lacks, and can choose the wrong order.", "r²SCAN puts the magnetic metals Cr, Fe and Co too low in energy beside many of their compounds, so this crystal's energy above the hull may be too high."], "caution": "Some of these results are doubtful; see the notes after them.", "structure": {"cell": {"a": 13.273, "b": 4.034, "c": 9.403, "beta": 133.79}, "sites": [["Fe", "2a", 0, 0, 0], ["Fe", "4i", 0.337, 0, 0.7409], ["Fe", "4i", 0.4136, 0, 0.0614], ["Te", "4i", 0.0718, 0, 0.3491], ["Te", "4i", 0.2739, 0, 0.1992]], "relaxed_in": "r²SCAN", "starting_structure": "a calculated one from the Alexandria database"}, "values": {"sites": {"Fe1": {"Vzz_1e21_V_per_m2": -7.3, "asymmetry": 0.19, "Vzz_axis": "along b"}, "Fe2": {"Vzz_1e21_V_per_m2": -1.35, "asymmetry": 0.54, "Vzz_axis": "at 48° to its shortest bond (to Fe)"}, "Fe3": {"Vzz_1e21_V_per_m2": -2.09, "asymmetry": 0.21, "Vzz_axis": "at 41° to its shortest bond (to Fe)"}, "Te1": {"Vzz_1e21_V_per_m2": -22.4, "asymmetry": 0.25}, "Te2": {"Vzz_1e21_V_per_m2": -23.5, "asymmetry": 0.19}}}, "ground_state": {"method": "r²SCAN", "program": "dft", "energy_above_hull_meV_per_atom": 51, "magnetic_order": "antiferromagnetic"}, "notes_on_the_results": {"notes": ["By Löwdin's projections, Fe1's d orbitals hold 6.82 electrons, and dxy + dx²−y² − (dxz + dyz)/2 − dz² is −0.19, with z along the axis of Vzz; Fe2's d orbitals hold 6.72 electrons, and dxy + dx²−y² − (dxz + dyz)/2 − dz² is −0.07, with z along the axis of Vzz; Fe3's d orbitals hold 6.72 electrons, and dxy + dx²−y² − (dxz + dyz)/2 − dz² is −0.09, with z along the axis of Vzz. These counts move charge from anions to cations, so they compare only between sites with like neighbours, and to about 0.03 electron. A positive imbalance makes Vzz more positive, but uneven p orbitals, which aren't counted, often outweigh it.", "At Te1 and Te2, a coarser mesh of k-points may change the gradient by up to a quarter, or by 0.04 × 10²¹ V/m² where it is small."]}, "run_times": {"this_property": ["r²SCAN single point with electric field gradients, 2 runs (18 atoms, spin-polarised): 1.9 min (240 k-points) and 4.6 min (512 k-points) on 16 vCPUs (AMD EPYC).", "r²SCAN single point (18 atoms, 270 k-points, spin-polarised): 2.9 min on 16 vCPUs (AMD EPYC).", "Together these used 2.5 vCPU-hours."]}}